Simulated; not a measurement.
{"formula": "Zr3Cu4Ge2", "space_group": "P-62m", "property": "orbital make-up of the electronic states", "method": {"name": "r²SCAN, with Löwdin's projections of the states", "program": "our DFT code", "known_error": "In our tests on 61 crystals, our DFT code and VASP agreed within 0.05 eV on a centre and 1 point on a share nine times in ten, but another choice of orbitals often changes a share by 10 to 60% of itself, and typically moves a centre by 0.1 eV, or by 0.3 for an early metal's d and 0.7 for a metal's p."}, "notes": ["Our DFT code projects the states on free atoms' orbitals, made orthogonal by Löwdin's method, and our own script averages over energy, so counts and shares are approximate.", "A shell's centre is the mean energy of the middle 80% of its filled states, over all its element's atoms, and its marks are the means around their 10% and 90% points. Its count includes its share of the bonds, so a formally empty shell has one too.", "Energies are from the Fermi level, and states are counted down to −12 eV, or −17 for Zr 4d, Ge 4s and Ge 4p. A shell may have gaps between its marks, so its centre is a mean and needn't be a level. Weight in a distant band can pull a mark far out, and the centre too.", "Densities of states are of both spins, and are converged to about 5%, except beside narrow peaks and in dips. Those at the Fermi level are averaged over about 0.1 eV, so beside a steep edge they take in its tail.", "The rest of the states lies in shells that aren't named, such as most elements' outer s, or in no orbital, as between the atoms. Most metals' empty p shells aren't projected on, so their neighbours' counts and shares take in part of that weight."], "structure": {"cell": {"a": 6.404, "c": 4.007}, "sites": [["Zr", "3f", 0.4082, 0, 0], ["Cu", "1a", 0, 0, 0], ["Cu", "3g", 0.7617, 0, 0.5], ["Ge", "2d", "1/3", "2/3", 0.5]], "relaxed_in": "r²SCAN", "starting_structure": "a calculated one from the Materials Project"}, "values": {"filled_shells": {"Zr 4d": {"electrons_per_atom": 3.2, "centre_eV": -2.44, "lower_mark_eV": -6.1, "upper_mark_eV": -0.5}, "Cu 3d": {"electrons_per_atom": 9.7, "centre_eV": -3.39, "lower_mark_eV": -4.4, "upper_mark_eV": -2.2}, "Ge 4s": {"electrons_per_atom": 1.4, "centre_eV": -9.48, "lower_mark_eV": -10.5, "upper_mark_eV": -5.4}, "Ge 4p": {"electrons_per_atom": 3.3, "centre_eV": -3.35, "lower_mark_eV": -5.6, "upper_mark_eV": -1.2}}, "states_at_the_fermi_level_per_eV_per_atom": 0.36, "mean_states_per_eV_per_atom_in_ranges_from_the_fermi_level": {"−1.5 to 0 eV": 0.53, "−0.3 to 0 eV": 0.26, "0 to 0.3 eV": 0.37, "0 to 1.5 eV": 0.56}, "shares_at_the_fermi_level_percent": {"Zr 4d": 67, "Cu 3d": 13, "Ge 4p": 7, "the rest": 13}, "states_at_the_fermi_level_per_eV_per_atom_of_its_element": {"Zr 4d": 0.73, "Cu 3d": 0.1, "Ge 4s": 0.007, "Ge 4p": 0.11}}, "ground_state": {"method": "r²SCAN", "program": "our DFT code", "energy_above_hull_meV_per_atom": 0, "magnetic_order": "none"}, "notes_on_the_results": {"notes": ["Within 1.5 eV of the Fermi level the density of states, per eV and atom and averaged over about 0.1 eV, is highest (1.19) at +1.10 eV. It stays above half of that from +0.88 to +1.28 eV. Within 1.5 eV of the Fermi level it is lowest (0.25) at −0.15 eV."]}, "run_times": {"this_property": ["Our DFT code, r²SCAN single point with density of states (9 atoms, 441 k-points, 2,304-point k-mesh for the density of states): 19 s on 16 vCPUs (AMD EPYC)."]}}